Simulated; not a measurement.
{"formula": "LuBiO3", "space_group": "C2/c", "property": "refractive index and optical absorption", "method": {"name": "r²SCAN by independent particles, moved to HSE06's gap, without excitons, local fields, phonons or spin–orbit coupling", "program": "dft", "known_error": "In our tests on 54 crystals with direct gaps over 1.2 eV, it missed the refractive index measured below the gap by 3% on average, while Abbe numbers were about a quarter too high, and absorption near the edge was often only half the measured."}, "notes": ["If p, d or f levels of Bi form a band edge, spin–orbit coupling mixes them, which can brighten a weak or forbidden transition, though not one that parity forbids, and can shrink the spread between polarisations.", "r²SCAN puts lutetium's filled 4f level too high, so it may form the valence top here or mix into it, where a real crystal's doesn't.", "The onsets share the error of HSE06's gap. In our tests on 56 compounds of Tl, Pb or Bi, HSE06 without spin–orbit coupling missed the measured gap by 0.5 eV on average, and was usually too wide.", "Coordinates of k are in the reciprocal axes of the conventional cell.", "The remaining notes are on the crystal's structure and ground state.", "With spin–orbit coupling a gap in r²SCAN is usually too narrow, so it needn't be nearer the real one than the gap without."], "caution": "Some of these results are doubtful; see the notes after them.", "values": {"refractive_index_at_long_wavelengths": 2.14, "electronic_permittivity": 4.59, "refractive_index_at_589_nm": 2.2, "refractive_index_at_589_nm_by_polarisation": {"along b": 2.17, "at 20° from c": 2.22, "at 38° from a": 2.23}, "birefringence_at_long_wavelengths": 0.051, "birefringence_at_589_nm": 0.061, "abbe_number": 26, "onset_of_direct_absorption_at_1_per_μm_eV": 4.37, "onset_above_band_gap_eV": 0.27, "onset_of_direct_absorption_at_10_per_μm_eV": 4.76, "direct_absorption_at_589_nm_per_μm": 0, "efficiency_of_an_ideal_solar_cell_0.5_μm_thick_by_direct_absorption_percent": 0.0}, "structure": {"cell": {"a": 10.25, "b": 6.096, "c": 10.459, "beta": 108.45}, "sites": [["Lu", "4c", 0.25, 0.25, 0], ["Lu", "4e", 0, 0.2497, 0.25], ["Bi", "8f", 0.1362, 0.1689, 0.6347], ["O", "8f", 0.0774, 0.1713, 0.0792], ["O", "8f", 0.1489, 0.0356, 0.8274], ["O", "8f", 0.1673, 0.4593, 0.368]], "relaxed_in": "r²SCAN", "starting_structure": "a calculated one from the Alexandria database"}, "ground_state": {"method": "r²SCAN", "program": "dft", "energy_above_hull_meV_per_atom": 31, "magnetic_order": "none"}, "notes_on_the_results": {"notes": ["Every transition is moved up by 0.84 eV, which makes the least direct gap 4.25 eV, as in HSE06. The band gap in HSE06 is 4.10 eV, and without phonons nothing is absorbed between the two.", "The transition across r²SCAN's least direct gap, at the zone-boundary point k = (1, 0, 0), is weak: its Kane energy 2|p|²/m is 0.13 eV, as a mean over polarisations. The first transition at that point whose mean Kane energy is 1 eV or more lies 0.11 eV higher.", "Some polarisation reaches 1 per μm at 4.35 eV, and at 4.44 eV all of them do, a spread of 0.09 eV. The first polarisation lies at 35° from a and the last along b, 90° apart.", "Up to 11 eV, the mean ε₂, smoothed, has a peak of 6.4 at 7.2 eV.", "Spin–orbit coupling, which is left out, narrows the least direct gap by 0.24 eV, and may move the onsets by as much.", "The remaining notes are on the crystal's structure and ground state.", "The crystal's relaxation began in space group Cc with 20 atoms in the primitive cell, and ended within 0.03 Å of the higher symmetry of space group C2/c.", "Without spin–orbit coupling, a wide gap in r²SCAN of an oxide of Bi is typically within about 10% of the measured edge of absorption."]}, "run_times": {"this_property": ["HSE06 single point with band energies (20 atoms, 18 k-points, bands at 6 k-points): 68 s on 16 vCPUs (AMD EPYC).", "r²SCAN single point with independent-particle optics, 2 runs (20 atoms, 64 k-points): 75 s (1 k-point for the optics, 53 empty bands) and 23 min (85 empty bands) on 4 vCPUs (AMD EPYC).", "Together these used 1.9 vCPU-hours."]}}